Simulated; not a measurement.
{"formula": "Cu(BF4)F", "space_group": "C2/c", "property": "a calculation that gave no result", "of": {"calculation": "magnetocrystalline anisotropy", "settings": {"functional": "r2SCAN", "self-consistent": false}}, "method": {"name": "magnetocrystalline anisotropy, for the crystal as relaxed in r²SCAN+U (U = 3 eV on Cu)", "program": "dft"}, "notes": ["The remaining notes are on the crystal's structure and ground state.", "In our tests on five chlorides and bromides, the gap in r²SCAN with a U was up to 1.5 eV too narrow. We have tested no fluoride, whose gap may be several eV too narrow.", "r²SCAN+U can choose the wrong magnetic order, or give one to a crystal that really has none."], "caution": "The crystal's structure or ground state is in some doubt; see the notes after the results.", "structure": {"cell": {"a": 6.851, "b": 8.025, "c": 6.832, "beta": 115.12}, "sites": [["Cu", "4a", 0, 0, 0], ["B", "4e", 0, 0.3356, 0.25], ["F", "4e", 0, 0.9122, 0.25], ["F", "8f", 0.0909, 0.2331, 0.1426], ["F", "8f", 0.1609, 0.4345, 0.4006]], "relaxed_in": "r²SCAN+U (U = 3 eV on Cu)", "starting_structure": "a calculated one from the Alexandria database"}, "ground_state": {"method": "r²SCAN+U", "program": "dft", "energy_above_hull_meV_per_atom": 0, "magnetic_order": "antiferromagnetic"}, "notes_on_the_results": {"notes": ["The anisotropy is not settled, since second variation couldn't be solved, and self-consistent runs alone aren't made for an order of so low a symmetry. The finest k-mesh has 63 points, with a smearing of 0.05 eV.", "The remaining notes are on the crystal's structure and ground state.", "Learned potentials relaxed some other structures of this formula and put them higher, and DFT didn't calculate them, so one may still be lower."]}, "run_times": {"this_calculation": ["r²SCAN single point with force-theorem magnetic anisotropy, stopped by an error (14 atoms, 63 k-points, spin-polarised): 24 s on 16 vCPUs (AMD EPYC).", "r²SCAN single point (14 atoms, 63 k-points, spin-polarised): 36 s on 4 vCPUs (AMD EPYC).", "pymatgen, Ewald sums of magnetic dipoles: 1 s on 4 vCPUs (Intel Xeon).", "Together these used 8.9 vCPU-minutes."]}}